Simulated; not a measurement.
{"series": "Ions by the loss of C4H6 from Ru(C4H6)L (L neutral), in the gas", "what_changes": "the ligand L", "about": "These values are gathered from the members' own records, and the series may have further members that aren't given here. A pair of members is compared in the methods that have both. The methods disagree on it if two put it in opposite orders, each by more than any stated margin, and it's otherwise too close to tell if one is within that margin. Signs are counted likewise. A percentage is null where the mean size is within the margin. Agreement between methods doesn't show that they're right.", "quantities": [{"quantity": "the threshold at 0 K of dissociative ionisation, in eV", "methods_and_checks": ["A threshold is the least energy that an electron has to bring for the parts at rest, with no barrier or resonance calculated, and a negative one means that the step gives out energy. Single points in PySCF, in a triple-zeta basis with diffuse functions (quadruple zeta for CCSD(T)), on ωB97X-D3(BJ) structures, with a shared spin–orbit shift and, unless the value is vertical, zero-point energy. A member may never have been made. Each ion has the lowest form that any start reached. Other isomers weren't searched for, and may lie lower. The check that follows covers only the members that are marked as within it. On 16 measured thresholds of dissociative ionisation (of halomethanes, three hydrides and three carbonyls), ωB97M-V is off by a mean of 0.25 eV (2.1%), which passes the limit of 3% that was set beforehand, as do its trends."], "members": [{"member": "e⁻ + Ru(C6H6)(C4H6) → Ru(C6H6)⁺ + 1,3-C4H6 + 2 e⁻ (L = C6H6, benzene)", "ωB97M-V": 9.5, "PBE0-D3(BJ)": 9.75, "r²SCAN-D4": 9.97, "B2GP-PLYP-D3(BJ)": 10.27}, {"member": "e⁻ + Ru(PhEt)(C4H6) → Ru(PhEt)⁺ + 1,3-C4H6 + 2 e⁻ (L = PhEt, ethylbenzene)", "ωB97M-V": 9.4, "PBE0-D3(BJ)": 9.61, "r²SCAN-D4": 9.8, "B2GP-PLYP-D3(BJ)": 10.13}, {"member": "e⁻ + Ru(C4H6)(CO) → Ru(CO)⁺ + 1,3-C4H6 + 2 e⁻ (L = CO, carbonyl)", "note": "ωB97M-V is 0.43 eV from CCSD(T) for this value, so the main value is unsure. CCSD(T) is unsure, since its triples move it by 0.93 eV for this value.", "ωB97M-V": 9.87, "PBE0-D3(BJ)": 10.17, "r²SCAN-D4": 10.48, "B2GP-PLYP-D3(BJ)": 10.52, "CCSD(T)": 10.3}], "agreement": {"margin": 0.05, "all methods": {"on_each_member's_sign": {"agree": 3, "disagree": 0}, "on_each_pair's_order": {"agree": 3, "disagree": 0}}, "PBE0-D3(BJ) against ωB97M-V": {"on_each_member's_sign": {"agree": 3, "disagree": 0}, "on_each_pair's_order": {"agree": 3, "disagree": 0}, "mean_difference": 0.253, "mean_absolute_difference_as_percent_of_the_mean_size": 2.6, "mean_absolute_difference_in_changes_between_members_as_percent_of_their_mean_size": 19.1}, "r²SCAN-D4 against ωB97M-V": {"on_each_member's_sign": {"agree": 3, "disagree": 0}, "on_each_pair's_order": {"agree": 3, "disagree": 0}, "mean_difference": 0.493, "mean_absolute_difference_as_percent_of_the_mean_size": 5.1, "mean_absolute_difference_in_changes_between_members_as_percent_of_their_mean_size": 44.7}, "B2GP-PLYP-D3(BJ) against ωB97M-V": {"on_each_member's_sign": {"agree": 3, "disagree": 0}, "on_each_pair's_order": {"agree": 3, "disagree": 0}, "mean_difference": 0.717, "mean_absolute_difference_as_percent_of_the_mean_size": 7.5, "mean_absolute_difference_in_changes_between_members_as_percent_of_their_mean_size": 25.5}}}, {"quantity": "the threshold at 0 K of dissociative attachment, with the electron on what remains, in eV", "methods_and_checks": ["A threshold is the least energy that an electron has to bring for the parts at rest, with no barrier or resonance calculated, and a negative one means that the step gives out energy. Single points in PySCF, in a triple-zeta basis with diffuse functions (quadruple zeta for CCSD(T)), on ωB97X-D3(BJ) structures, with a shared spin–orbit shift and, unless the value is vertical, zero-point energy. A member may never have been made. Each ion has the lowest form that any start reached. Other isomers weren't searched for, and may lie lower. Thresholds of attachment aren't checked against measurements."], "members": [{"member": "e⁻ + Ru(C6H6)(C4H6) → Ru(C6H6)⁻ + 1,3-C4H6 (L = C6H6, benzene)", "ωB97M-V": 3.1, "PBE0-D3(BJ)": 3.04, "r²SCAN-D4": 2.99, "B2GP-PLYP-D3(BJ)": 3.43}, {"member": "e⁻ + Ru(PhEt)(C4H6) → Ru(PhEt)⁻ + 1,3-C4H6 (L = PhEt, ethylbenzene)", "ωB97M-V": 3.17, "PBE0-D3(BJ)": 3.09, "r²SCAN-D4": 3.03, "B2GP-PLYP-D3(BJ)": 3.47}, {"member": "e⁻ + Ru(C4H6)(CO) → Ru(CO)⁻ + 1,3-C4H6 (L = CO, carbonyl)", "note": "In the reference determinant of CCSD(T), Ru(CO)⁻ is a mixture of spins (⟨S²⟩ is 1.14, against 0.75 for a pure doublet), which makes CCSD(T) and B2GP-PLYP-D3(BJ) less sure.", "ωB97M-V": 1.55, "PBE0-D3(BJ)": 1.55, "r²SCAN-D4": 1.48, "B2GP-PLYP-D3(BJ)": 1.76, "CCSD(T)": 1.44}], "agreement": {"margin": 0.05, "all methods": {"on_each_member's_sign": {"agree": 3, "disagree": 0}, "on_each_pair's_order": {"agree": 2, "disagree": 0, "too_close_to_tell": 1}}, "PBE0-D3(BJ) against ωB97M-V": {"on_each_member's_sign": {"agree": 3, "disagree": 0}, "on_each_pair's_order": {"agree": 2, "disagree": 0, "too_close_to_tell": 1}, "mean_difference": -0.0467, "mean_absolute_difference_as_percent_of_the_mean_size": 1.8, "mean_absolute_difference_in_changes_between_members_as_percent_of_their_mean_size": 4.9}, "r²SCAN-D4 against ωB97M-V": {"on_each_member's_sign": {"agree": 3, "disagree": 0}, "on_each_pair's_order": {"agree": 2, "disagree": 0, "too_close_to_tell": 1}, "mean_difference": -0.107, "mean_absolute_difference_as_percent_of_the_mean_size": 4.1, "mean_absolute_difference_in_changes_between_members_as_percent_of_their_mean_size": 4.3}, "B2GP-PLYP-D3(BJ) against ωB97M-V": {"on_each_member's_sign": {"agree": 3, "disagree": 0}, "on_each_pair's_order": {"agree": 2, "disagree": 0, "too_close_to_tell": 1}, "mean_difference": 0.28, "mean_absolute_difference_as_percent_of_the_mean_size": 10.7, "mean_absolute_difference_in_changes_between_members_as_percent_of_their_mean_size": 7.4}}}]}